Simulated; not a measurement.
{"formula": "KNaMgH4", "space_group": "Cmcm", "property": "orbital make-up of the electronic states", "method": {"name": "r²SCAN, with Löwdin's projections of the states", "program": "our DFT code", "known_error": "In our tests on 61 crystals, our DFT code and VASP agreed within 0.05 eV on a centre and 1 point on a share nine times in ten, but another choice of orbitals often changes a share by 10 to 60% of itself, and typically moves a centre by 0.1 eV, or by 0.3 for an early metal's d and 0.7 for a metal's p."}, "notes": ["Our DFT code projects the states on free atoms' orbitals, made orthogonal by Löwdin's method, and our own script averages over energy, so counts and shares are approximate.", "A shell's centre is the mean energy of the middle 80% of its filled states, over all its element's atoms, and its marks are the means around their 10% and 90% points. Its count includes its share of the bonds, so a formally empty shell has one too.", "Energies are from the valence-band top, and states are counted down to −12 eV, or −17 for K 3p. A shell may have gaps between its marks, so its centre is a mean and needn't be a level. Weight in a distant band can pull a mark far out, and the centre too.", "The shares of the highest filled and the lowest empty state are means over any states that are degenerate with them. Those within 0.3 eV can differ, since a flatter band nearby can outweigh that state.", "The remaining notes are on the crystal's structure and ground state.", "The gap in r²SCAN is typically 20 to 30% too narrow, by our tests."], "caution": "Some of these results are doubtful; see the notes after them.", "values": {"filled_shells": {"K 3p": {"electrons_per_atom": 6.0, "centre_eV": -12.62, "lower_mark_eV": -12.7, "upper_mark_eV": -12.5}, "H 1s": {"electrons_per_atom": 1.6, "centre_eV": -1.44, "lower_mark_eV": -3.6, "upper_mark_eV": -0.3}}, "shares_within_0.3_eV_of_the_valence_band_top_percent": {"H 1s": 95, "the rest": 5}, "shares_within_0.3_eV_of_the_conduction_band_bottom_percent": {"H 1s": 6, "the rest": 94}, "shares_of_the_highest_filled_state_percent": {"H 1s": 97, "the rest": 3}, "shares_of_the_lowest_empty_state_percent": {"H 1s": 1, "the rest": 99}}, "structure": {"cell": {"a": 5.505, "b": 12.871, "c": 5.51}, "sites": [["K", "4c", 0, 0.1004, 0.25], ["Na", "4c", 0, 0.3911, 0.25], ["Mg", "4c", 0, 0.749, 0.25], ["H", "4c", 0, 0.5894, 0.25], ["H", "4c", 0, 0.9001, 0.25], ["H", "8d", 0.25, 0.25, 0]], "relaxed_in": "r²SCAN", "starting_structure": "a calculated one from the Alexandria database"}, "ground_state": {"method": "r²SCAN", "program": "our DFT code", "energy_above_hull_meV_per_atom": 37, "magnetic_order": "none"}, "notes_on_the_results": {"notes": ["The highest energy at which K 3p holds most of the states is −12.52 eV, and the next band begins 7.35 eV above that.", "The rest of the states lies in shells that aren't named, such as most elements' outer s, or in no orbital, as between the atoms. At the conduction-band bottom it is so large that the named shells are a poor description. Most metals' empty p shells aren't projected on, so their neighbours' counts and shares take in part of that weight."]}, "run_times": {"this_property": ["Our DFT code, r²SCAN single point with density of states (14 atoms, 5×5×5 k-mesh, 1,210-point k-mesh for the density of states): 22 s on 16 vCPUs (Intel Xeon)."]}}